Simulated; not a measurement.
{"series": "Guests making the same hops into vacancies of amorphous Ru₇₀Ta₃₀, in which only the guest changes", "guest": "Ti", "host": "amorphous Ru₇₀Ta₃₀", "what": "One Ti atom on a site of Ru, hopping into a vacancy of that site's element beside it. A real glass needn't diffuse by vacancies, which can close up, above all when it's warm.", "method": "Plane-wave PAW DFT in our DFT code, in neutral cells at the host's own lattice, with a Gaussian smearing of 0.1 eV and no vibrational terms. r²SCAN relaxed the atoms to about 0.025 eV/Å, and ran climbing-image elastic bands to 0.06, at the one k-point (¼, ¼, ¼) and without the program's default test that a top has only one unstable direction. Its energies are single points with a search for lower electronic states, on a shifted 2×2×2 mesh, with a smooth cutoff centred on 510 eV, and are extrapolated to no smearing. PBEsol and RPBE have the same structures, scaled to the host's volume in that functional, with no relaxation or search of their own, so a very low barrier can come out negative. They start from r²SCAN's state, or for a foreign guest from V to Ni afresh, with a moment on it.", "search": "The learned potential PET-MAD-S 1.6 tried 24 random vacancies, each with up to three of its nearest like atoms. 16 stayed open at both ends of a hop with a barrier, and each took its easiest such hop. r²SCAN ran 12 of them for the host's own atom, and these are among those that it confirmed. So they aren't a fair sample of all its sites, and probably favour that atom over a guest. A guest starts from that atom's band. The potential also relaxed three bowed paths for it, and r²SCAN ran the lowest that went another way, if that was about as low. Other neighbours' hops, and the vacancy's way back round the guest, weren't tried.", "definitions": "The substitution energy is that of exchanging a host atom for the guest, with both elements as reservoirs. It and the binding count from any lower state to which the host relaxed once its atom was put back (host_settled_by_eV). A vacancy's formation energy is against its own element too. The binding is positive where the guest makes the vacancy cheaper to form. The barrier is the path's top over its start. The activation over the host's own atom is the guest's barrier, less that atom's on the same hop and less the binding. An element's reference is its crystal, relaxed in each functional: hexagonal close-packed Ti; hexagonal close-packed Ru. A rate is (kT/h) exp(−barrier/kT), with that prefactor assumed, for a guest that is already at the start. It ignores the hop back, and so is no rate of diffusion. Neighbours lie within 0.45 Å of the sum of the two covalent radii. Charges and volumes are Bader's, and are null where the program warned of unstable basins at or beside the guest, and for Be, whose charges proved erratic. Moments are Hirshfeld's, and in a host that is otherwise no magnet a small one on the cell alone may be an artefact. atoms_near lists those within 3.6 Å of the guest, by their x, y and z from it in Å. band is at the one k-point, and gives each image's distance of the guest from its start in Å, and its energy in eV. Of the other bands, an unfinished one was usually stopped as too high, so its top is no saddle, and one to no well ends under 0.05 eV below its top. band's_warnings are the program's own codes. estimated_change_at_a_relaxed_volume_eV comes from the pressures and the bulk modulus, and isn't included in any value.", "lab_check": "This missed its check. In 14 cases in glasses of metals alone, changes between guests in the main method's mean activation over the host's own atom were set against those in measured activation energies of diffusion (Hahn et al., 1987; Dörner and Mehrer, 1991; Sharma et al., 1994; Faupel et al., 2003). They were off by a mean of 0.28 eV, or 99% of their measured size, and 3 of the 6 over 0.3 eV had the right sign. No barrier, binding, substitution energy or vacancy's energy was checked by itself.", "known_errors": "Sites differ, and one guest's barriers in one host scatter by a median 60% of their mean. A missed path leaves a barrier too high. Twice as many bowed paths from another seed moved 48 barriers by a mean of 0.000 eV (0.0% of their mean size). Going from the one k-point to the mesh moved 1309 barriers of voids and vacancies by a mean of 0.05 eV (5% of their mean size), and a 3×3×3 mesh then moved 16 voids' barriers by a mean of 0.02 eV (1% of their mean size). VASP's r²SCAN, on the same structures, differed from 23 barriers by a mean of 0.005 eV (0.5% of their mean size). The test of a top's order left 13 voids' barriers unchanged, 12 of them in metallic glasses. Three more, in trial cells of nitrides, gave no comparison, as the repeat found a lower start. No larger cell was tried.", "the_host": {"cells": "3 periodic cells with no surface, chosen from four or five for a low energy and no strong Bragg peak, though so small a cell can be partly ordered or demixed. Learned potentials quenched them from the melt (NEP89, under 1 GPa, at about 100 K/ps; PET-MAD-S 1.6 at about 60 K/ps). The learned PET-MAD-S 1.6 annealed each briefly and kept whichever of 460 or more local disturbances, swaps of unlike atoms among them, lowered it, and r²SCAN relaxed it to about zero stress. Such a glass can still settle further, and a deposited film can be more porous, less pure or crystalline.", "atoms_in_a_cell": {"Ru": 70, "Ta": 30}, "in_r²SCAN_without_spin": {"density_g_cm3": 13.65, "one_cell's_rough_bulk_modulus_GPa": 280, "states_at_the_Fermi_level_per_eV_and_atom": 0.82, "mean_Bader_charges_e": {"Ru": -0.55, "Ta": 1.28}}}, "over_the_hops": {"on_Ru_sites": {"substitution_energy_eV": {"count": 4, "mean": {"r²SCAN": -0.65, "PBEsol": -0.61, "RPBE": -0.55}, "r²SCAN's_range": [-0.77, -0.46], "r²SCAN's_standard_error": 0.07, "methods'_agreement_beyond_0.05_eV": {"on_each_member's_sign": {"agree": 4, "disagree": 0}, "on_each_pair's_order": {"agree": 4, "disagree": 0, "too_close_to_tell": 2}}}, "binding_to_the_vacancy_eV": {"count": 2, "mean": {"r²SCAN": 0.25, "PBEsol": 0.28, "RPBE": 0.26}, "r²SCAN's_range": [0.12, 0.38], "r²SCAN's_standard_error": 0.13, "methods'_agreement_beyond_0.05_eV": {"on_each_member's_sign": {"agree": 2, "disagree": 0}, "on_each_pair's_order": {"agree": 1, "disagree": 0}}}, "barrier_eV": {"count": 2, "mean": {"r²SCAN": 0.26, "PBEsol": 0.21, "RPBE": 0.2}, "r²SCAN's_range": [0.2, 0.32], "r²SCAN's_standard_error": 0.06, "methods'_agreement_beyond_0.05_eV": {"on_each_member's_sign": {"agree": 2, "disagree": 0}, "on_each_pair's_order": {"agree": 1, "disagree": 0}}}, "activation_over_the_host's_own_atom_eV": {"count": 2, "mean": {"r²SCAN": -0.7, "PBEsol": -0.64, "RPBE": -0.64}, "r²SCAN's_range": [-0.88, -0.53], "r²SCAN's_standard_error": 0.18, "methods'_agreement_beyond_0.05_eV": {"on_each_member's_sign": {"agree": 2, "disagree": 0}, "on_each_pair's_order": {"agree": 1, "disagree": 0}}}}}, "hops": [{"hop": 1, "cell": 1, "between_sites_of": "Ru", "no_barrier": "From both sites the guest relaxed to within 1 Å of one place, so it makes no hop between them.", "no_binding": "The guest's places with and without the vacancy are 2.3 Å apart, so the difference between two sites would count as binding.", "doubts": ["At the start, the guest lies over 1 Å from its place in the hop of the host's own atom."], "substitution_energy_eV": {"r²SCAN": -0.69, "PBEsol": -0.63, "RPBE": -0.58}, "barrier_of_the_host's_own_atom_eV": {"r²SCAN": 0.1, "PBEsol": 0.12, "RPBE": 0.08}, "vacancy's_formation_energy_with_no_guest_eV": {"r²SCAN": 2.26, "PBEsol": 2.39, "RPBE": 2.13}, "in_r²SCAN": {"with_no_vacancy": {"distance_from_the_site_Å": 0.2, "neighbours": {"Ru": {"count": 7, "shortest_Å": 2.38, "mean_Å": 2.69}, "Ta": {"count": 5, "shortest_Å": 2.86, "mean_Å": 2.99}}, "charge_e": 1.28, "volume_Å³": 9.5, "moment_μB": 0.0}, "at_the_start": {"neighbours": {"Ru": {"count": 8, "shortest_Å": 2.47, "mean_Å": 2.74}, "Ta": {"count": 4, "shortest_Å": 2.9, "mean_Å": 3.0}}, "charge_e": 1.34, "volume_Å³": 10.0, "moment_μB": 0.0, "atoms_near": "Ru 1.58 0.77 -1.73; Ru -1.36 1.71 1.33; Ru -1.05 -0.96 2.24; Ru 2.53 0.08 0.91; Ru 1.84 -1.74 -1.14; Ru 1.11 -2.22 1.28; Ru -1.10 -2.63 -0.07; Ta 1.36 2.47 0.65; Ta -2.90 -0.41 -0.52; Ta -0.50 -1.95 -2.28; Ta 0.62 0.84 2.90; Ru -1.94 2.24 -1.12"}}}, {"hop": 2, "cell": 1, "between_sites_of": "Ru", "barrier_eV": {"r²SCAN": 0.32, "PBEsol": 0.28, "RPBE": 0.28}, "end_over_start_eV": {"r²SCAN": -0.07, "PBEsol": -0.18, "RPBE": -0.09}, "substitution_energy_eV": {"r²SCAN": -0.68, "PBEsol": -0.69, "RPBE": -0.63}, "binding_to_the_vacancy_eV": {"r²SCAN": 0.12, "PBEsol": 0.13, "RPBE": 0.12}, "activation_over_the_host's_own_atom_eV": {"r²SCAN": -0.53, "PBEsol": -0.44, "RPBE": -0.45}, "barrier_of_the_host's_own_atom_eV": {"r²SCAN": 0.73, "PBEsol": 0.59, "RPBE": 0.6}, "vacancy's_formation_energy_with_no_guest_eV": {"r²SCAN": 1.23, "PBEsol": 1.34, "RPBE": 1.17}, "log10_of_the_hop's_rate_per_s": {"100 °C": {"r²SCAN": 8.6, "PBEsol": 9.2, "RPBE": 9.2, "spread": 0.6}, "400 °C": {"r²SCAN": 10.8, "PBEsol": 11.1, "RPBE": 11.1, "spread": 0.3}}, "in_r²SCAN": {"with_no_vacancy": {"distance_from_the_site_Å": 0.1, "neighbours": {"Ru": {"count": 9, "shortest_Å": 2.54, "mean_Å": 2.82}, "Ta": {"count": 4, "shortest_Å": 2.7, "mean_Å": 2.96}}, "charge_e": 1.31, "volume_Å³": 9.6, "moment_μB": 0.0}, "at_the_start": {"neighbours": {"Ru": {"count": 8, "shortest_Å": 2.51, "mean_Å": 2.85}, "Ta": {"count": 5, "shortest_Å": 2.72, "mean_Å": 3.1}}, "charge_e": 1.33, "volume_Å³": 10.4, "moment_μB": 0.0, "atoms_near": "Ru -0.96 1.72 1.56; Ru -0.60 0.31 -2.61; Ta -2.15 -1.19 -1.16; Ru 2.01 -1.63 0.91; Ta 1.66 1.59 1.53; Ru 1.79 -1.23 -1.72; Ru -2.15 -0.78 1.63; Ru 0.20 -2.94 -0.67; Ru 3.05 0.57 -0.34; Ru 0.23 -0.25 3.14; Ta -0.31 -2.50 1.95; Ta 1.62 1.49 -2.33; Ru -3.25 1.25 0.46"}, "at_the_top": {"neighbours": {"Ru": {"count": 8, "shortest_Å": 2.54, "mean_Å": 2.86}, "Ta": {"count": 5, "shortest_Å": 2.76, "mean_Å": 3.12}}, "charge_e": 1.34, "volume_Å³": 10.5, "moment_μB": 0.0, "atoms_near": "Ru -0.80 1.54 1.86; Ru -0.50 0.29 -2.54; Ru -1.85 -1.14 1.55; Ta 1.73 1.28 1.73; Ru 1.80 -1.27 -1.71; Ta -2.08 -1.31 -1.30; Ru 0.15 -2.82 -0.46; Ru 2.37 -1.70 0.78; Ru -2.98 1.02 0.65; Ru 3.16 0.56 -0.36; Ta 1.72 1.44 -2.33; Ta 0.31 -2.21 2.38; Ta -2.52 1.90 -1.61"}, "moving_most_across_the_top": "Ru, 3.8 Å from the guest", "at_the_end": {"neighbours": {"Ru": {"count": 10, "shortest_Å": 2.52, "mean_Å": 2.93}, "Ta": {"count": 4, "shortest_Å": 2.78, "mean_Å": 2.9}}, "charge_e": 1.34, "volume_Å³": 9.9, "moment_μB": 0.0}, "jump_Å": 1.73, "neighbours_left_behind": 5, "other_atoms_that_moved_over_1_Å": ["Ru 1.0"], "band": [[0.0, 0.0], [0.1, 0.1], [0.1, 0.18], [0.1, 0.26], [0.5, 0.24], [1.1, 0.19], [1.5, 0.04], [1.7, -0.11], [1.7, -0.09], [1.7, -0.13], [1.7, -0.2]], "moved_with_spin": false, "rise_in_the_cell's_pressure_from_start_to_top_GPa": 0.08, "estimated_change_at_a_relaxed_volume_eV": {"barrier": 0.0}}}, {"hop": 3, "cell": 2, "between_sites_of": "Ru", "barrier_eV": {"r²SCAN": 0.2, "PBEsol": 0.15, "RPBE": 0.13}, "end_over_start_eV": {"r²SCAN": -0.6, "PBEsol": -0.69, "RPBE": -0.62}, "substitution_energy_eV": {"r²SCAN": -0.77, "PBEsol": -0.71, "RPBE": -0.65}, "binding_to_the_vacancy_eV": {"r²SCAN": 0.38, "PBEsol": 0.43, "RPBE": 0.39}, "activation_over_the_host's_own_atom_eV": {"r²SCAN": -0.88, "PBEsol": -0.84, "RPBE": -0.83}, "barrier_of_the_host's_own_atom_eV": {"r²SCAN": 0.7, "PBEsol": 0.56, "RPBE": 0.57}, "vacancy's_formation_energy_with_no_guest_eV": {"r²SCAN": 2.41, "PBEsol": 2.62, "RPBE": 2.3}, "log10_of_the_hop's_rate_per_s": {"100 °C": {"r²SCAN": 10.3, "PBEsol": 10.9, "RPBE": 11.1, "spread": 0.8}, "400 °C": {"r²SCAN": 11.7, "PBEsol": 12.1, "RPBE": 12.2, "spread": 0.5}}, "in_r²SCAN": {"with_no_vacancy": {"distance_from_the_site_Å": 0.1, "neighbours": {"Ru": {"count": 8, "shortest_Å": 2.47, "mean_Å": 2.58}, "Ta": {"count": 4, "shortest_Å": 2.81, "mean_Å": 3.14}}, "charge_e": 1.35, "volume_Å³": 8.8, "moment_μB": 0.0}, "at_the_start": {"neighbours": {"Ru": {"count": 8, "shortest_Å": 2.41, "mean_Å": 2.75}, "Ta": {"count": 4, "shortest_Å": 2.88, "mean_Å": 3.18}}, "charge_e": 1.37, "volume_Å³": 9.9, "moment_μB": 0.0, "atoms_near": "Ru -1.32 -0.51 1.95; Ru -0.66 -1.82 -1.53; Ru -0.13 2.17 1.40; Ru 1.37 -1.15 1.93; Ru 1.46 -0.52 -2.28; Ta 1.60 2.17 -1.02; Ru 2.92 -0.07 -0.10; Ta -0.91 0.96 -2.74; Ru 1.82 -2.51 -0.41; Ru -0.87 2.85 -0.97; Ta -0.58 -3.07 0.84; Ru -2.86 -2.03 0.35; Ta 2.48 1.47 2.07; Ru -2.74 2.16 0.66"}, "at_the_top": {"neighbours": {"Ru": {"count": 9, "shortest_Å": 2.38, "mean_Å": 2.87}, "Ta": {"count": 4, "shortest_Å": 2.82, "mean_Å": 3.17}}, "charge_e": 1.37, "volume_Å³": 10.2, "moment_μB": 0.0, "atoms_near": "Ru -0.65 -0.64 2.20; Ru 0.02 -1.98 -1.41; Ru 0.67 2.01 1.54; Ta -0.22 0.75 -2.71; Ru -0.18 2.69 -0.87; Ru -1.94 2.13 0.90; Ru 1.92 -1.33 1.93; Ru 2.07 -0.69 -2.12; Ta 2.23 1.91 -0.87; Ru -2.15 -2.15 0.47; Ta 0.08 -3.24 0.97; Ru -3.16 -0.01 1.26; Ta -2.45 -1.41 -1.91; Ru 3.57 -0.31 0.01"}, "moving_most_across_the_top": "the guest", "at_the_end": {"neighbours": {"Ru": {"count": 7, "shortest_Å": 2.53, "mean_Å": 2.71}, "Ta": {"count": 5, "shortest_Å": 2.91, "mean_Å": 3.2}}, "charge_e": 1.32, "volume_Å³": 10.3, "moment_μB": 0.0}, "jump_Å": 1.66, "neighbours_left_behind": 6, "other_atoms_that_moved_over_1_Å": ["Ru 1.0"], "band": [[0.0, 0.0], [0.1, 0.02], [0.2, 0.06], [0.7, 0.17], [1.2, 0.05], [1.5, -0.16], [1.6, -0.41], [1.7, -0.57], [1.7, -0.61], [1.7, -0.61], [1.7, -0.57]], "band's_warnings": ["neb_end_point"], "moved_with_spin": false, "rise_in_the_cell's_pressure_from_start_to_top_GPa": -0.14, "estimated_change_at_a_relaxed_volume_eV": {"barrier": 0.0}}}, {"hop": 4, "cell": 3, "between_sites_of": "Ru", "no_barrier": "The guest hardly rests at its start, as its path rises by under 0.05 eV, on the band or in the single points.", "no_binding": "The pair falls from its start with hardly any barrier, so that is no resting place.", "substitution_energy_eV": {"r²SCAN": -0.46, "PBEsol": -0.42, "RPBE": -0.36}, "barrier_of_the_host's_own_atom_eV": {"r²SCAN": 0.39, "PBEsol": 0.33, "RPBE": 0.33}, "vacancy's_formation_energy_with_no_guest_eV": {"r²SCAN": 1.48, "PBEsol": 1.52, "RPBE": 1.36}, "in_r²SCAN": {"with_no_vacancy": {"distance_from_the_site_Å": 0.2, "neighbours": {"Ru": {"count": 6, "shortest_Å": 2.41, "mean_Å": 2.59}, "Ta": {"count": 5, "shortest_Å": 2.61, "mean_Å": 2.87}}, "charge_e": 1.2, "volume_Å³": 9.2, "moment_μB": 0.0}, "at_the_start": {"neighbours": {"Ru": {"count": 6, "shortest_Å": 2.37, "mean_Å": 2.76}, "Ta": {"count": 6, "shortest_Å": 2.61, "mean_Å": 3.06}}, "charge_e": 1.21, "volume_Å³": 10.0, "moment_μB": 0.0, "atoms_near": "Ru -1.47 -1.24 -1.39; Ru -0.75 2.01 1.09; Ru 0.84 -2.36 -0.21; Ru 2.58 -0.06 0.08; Ta 1.12 0.40 2.32; Ta -0.44 1.47 -2.41; Ta -2.69 1.35 -0.48; Ta 1.53 -1.20 -2.43; Ru -0.04 -2.27 2.26; Ta 1.44 3.00 -0.30; Ta -2.53 -0.02 2.23; Ru 2.13 1.36 -2.42"}}}], "run_times": ["r²SCAN relaxations and elastic bands in our DFT code, for a hop into a vacancy, 3 runs (99 atoms): 30 to 74 s each on one H200.", "searches for lower electronic states, and single points in r²SCAN, PBEsol and RPBE, in our DFT code, 6 runs (99 to 100 atoms): 44 to 164 s each on one H200.", "a search for paths on the learned potential PET-MAD-S 1.6, 4 runs (99 atoms): 75 to 697 s each on 4 vCPUs (AMD EPYC).", "r²SCAN relaxations and elastic bands in our DFT code, for a hop into a vacancy, 5 runs (99 atoms): 24 to 53 s each on one H100.", "searches for lower electronic states, and single points in r²SCAN, PBEsol and RPBE, in our DFT code, 9 runs (99 to 100 atoms): 48 to 212 s each on one H100.", "r²SCAN relaxations in our DFT code, of a guest on the host's site, 4 runs (100 atoms): 194 to 808 s each on 8 vCPUs (AMD EPYC, Intel Xeon).", "r²SCAN relaxation of an element's crystal in our DFT code, 2 runs (2 atoms): 12 s each on 8 vCPUs (AMD EPYC).", "PBEsol relaxation of an element's crystal in our DFT code, 2 runs (2 atoms): 8 to 9 s each on 8 vCPUs (AMD EPYC).", "RPBE relaxation of an element's crystal in our DFT code, 2 runs (2 atoms): 8 s each on 8 vCPUs (AMD EPYC)."]}